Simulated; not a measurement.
{"material": "amorphous SiO₂/largely crystalline HfO₂ with an oxide layer of La, at 10.9×10¹⁴ cations/cm²", "family": "thinner and thicker dipole layers between amorphous silica and largely crystalline hafnia", "design": {"dopant": "La", "codopant": null, "share": 50, "cations": 12}, "added_cations_1e14_per_cm2": {"La": 10.88}, "method": "Learned potentials made this structure. NEP89 quenched the two films, and PET-MAD relaxed them, and then, with every mass set to 25 u, melted the middle of the stack at 5000 K, held it at 3200 K for 4.5 ps, cooled it to 1400 K in 9 ps and then to 100 K, and relaxed it. r²SCAN at 500 eV (PAW, Γ point, dipole correction) then relaxed it for up to 12 steps, towards 0.12 eV/Å. Atoms tagged 0 stayed where the potentials put them, and those tagged 2 moved as one body. The undoped stacks' and crystalline oxides' values were calculated beforehand in the DFT code, with the same PAW files. A threshold shift is the vacuum step of a blank, which is the same stack with a layer of HfO₂, less this stack's. The blank's layer has as many cations as this one. What HSE06 adds to the blank is taken from a blank with eight. No cell was tested for whether bonds still join the silica to the hafnia.", "check_against_measurements": "At this dose the method failed its check. With La, Al and Y, mean shifts from the blank were 0.37 V off, where predicting no shift gives 0.29, though the three came out in the measured order. From the stack with no layer, which wasn't the check's zero, they were 0.20 V off. The measured values were interpolated or scaled from other doses, and the other elements and quantities are unchecked at this one. Measured with La alone, in other stacks: −55 mV for each 10¹⁴/cm² (Suarez-Segovia et al., IEEE Electron Device Letters), and −0.35 V from a cap of unknown dose (Sato et al., VLSI Symposium 2008).", "limits": "There is no silicon channel, gate metal or fixed charge, and the layer was put at the interface by hand. The potentials have no explicit long-range electrostatics. PET-MAD's energies favour large dipoles more than r²SCAN's do, so it probably exaggerates differences between layers. The slab's free faces can set its gap. The melt's height is fixed by an assumed volume for each oxide, which the added thickness mostly repeats.", "note": "This is one small glass. Its step scatters from glass to glass by 0.6 to 1.2 V, depending on the layer, so only the mean of many is a prediction. A state's shares are as the DFT code divides it among the atoms, and another division would give other shares.", "zero_of_the_shifts": "The blank only adds HfO₂ to HfO₂, which should shift nothing, yet its vacuum step lies 0.41 ± 0.05 V from that of the stack with no layer, for an unknown cause. So the zero of these shifts is unsure by about that much, and those from the blank were mostly more negative than the measured ones.", "threshold_shift_of_all_cells_V": {"mean": -0.911, "standard_error": 0.063, "cells": 128, "mean_from_the_stack_with_no_layer": -0.501}, "r2SCAN": {"vacuum_step_hafnia_less_silica_eV": -1.552, "slab_gap_eV": 3.94, "highest_filled_state_shares": {"Si": 0.04, "O": 0.95, "Hf": 0.0, "La": 0.01}, "lowest_empty_state_shares": {"Si": 0.01, "O": 0.47, "Hf": 0.06, "La": 0.46}, "threshold_shift_V": -1.031, "largest_force_left_eV_per_angstrom": 0.12, "dopants": {"La": {"effective_coordination_number": 5.62, "oxygen_bond_angstrom": 2.433, "share_of_its_oxygens_on_Si": 0.42, "share_of_its_oxygens_on_Hf": 0.51}}, "Si_O_Si_bridges": 40, "oxygens_on_one_Si": 16, "O_O_bonds": 0}, "structure_from_the_learned_potentials": {"cell_angstrom": [10.5, 10.5, 31.0], "elements": "Si O O O O O Si O O O O O Si Si O Si O O O Si O O O Si O Si Si Si O O Si Si O Si Si Si O O O Si Si O Si O O Si O O O O O Si O Si O O O O Si O Si O Si O O O O O O O O O O O O O O O Hf Hf O O O O O Hf Hf Hf Hf O O O O O O O Hf O Hf Hf O Hf O Hf Hf O O O O O Hf O O O O O O Hf O O O Hf O O Hf Hf O Hf O O Hf O Hf Hf O Hf O O O O O O Hf Hf O O La O La La O O O La O O La O O La O O O La O La La O O O La O La La", "tags": "110111110011111110000100100001110110001000001000001010101010001011100111111222121221212111212211212222212221112112122112121111122212212211122211111111111111111111111111111111", "positions_angstrom": [[0.277, 1.131, 11.508], [3.391, 5.408, 12.884], [5.498, 1.942, 7.77], [5.513, 7.557, 11.937], [6.393, 4.553, 16.479], [3.648, 7.66, 10.038], [3.148, 6.142, 9.611], [9.945, 7.375, 15.595], [8.62, 5.064, 6.671], [3.021, 6.167, 7.977], [1.773, 0.936, 10.815], [7.242, 3.424, 14.203], [4.993, 8.354, 10.576], [6.891, 3.146, 15.826], [7.784, 4.451, 11.67], [6.786, 4.332, 12.943], [8.001, 7.11, 11.527], [2.45, 4.68, 5.768], [6.457, 4.384, 7.999], [3.416, 8.642, 6.232], [3.221, 0.674, 7.41], [8.215, 5.775, 9.267], [1.993, 8.897, 7.027], [6.089, 3.212, 6.948], [8.99, 5.407, 22.06], [8.752, 9.887, 7.293], [2.376, 6.126, 6.462], [6.188, 8.374, 7.782], [5.011, 3.895, 5.944], [4.041, 1.65, 9.885], [4.057, 4.54, 11.704], [3.091, 1.762, 11.173], [9.232, 0.253, 5.993], [8.498, 5.685, 10.848], [3.777, 10.053, 12.573], [0.744, 7.982, 7.554], [3.233, 3.182, 7.763], [9.786, 8.64, 7.465], [0.945, 7.779, 9.107], [7.53, 5.58, 7.786], [8.826, 3.444, 6.572], [0.48, 1.343, 7.61], [0.002, 1.269, 6.051], [3.533, 9.895, 5.201], [4.371, 5.184, 10.236], [3.462, 3.5, 6.164], [7.404, 2.807, 6.1], [4.726, 8.61, 7.165], [8.807, 0.345, 8.612], [3.287, 2.171, 5.257], [6.686, 5.886, 13.541], [3.953, 1.818, 8.312], [10.29, 10.161, 11.978], [2.821, 0.724, 5.804], [5.382, 3.836, 12.325], [9.991, 2.781, 5.644], [3.662, 1.166, 12.562], [9.069, 2.975, 8.114], [6.942, 7.325, 12.723], [6.768, 6.92, 7.364], [9.789, 1.638, 8.671], [0.836, 6.633, 6.624], [0.699, 6.473, 15.055], [7.237, 9.408, 7.118], [4.591, 9.787, 11.177], [10.048, 1.87, 10.237], [2.918, 3.346, 11.477], [3.229, 7.18, 5.55], [1.272, 0.677, 5.29], [10.024, 5.659, 11.273], [8.192, 2.632, 16.677], [6.1, 8.473, 9.411], [9.063, 3.407, 20.059], [6.351, 3.257, 19.774], [8.728, 0.121, 15.254], [10.068, 5.398, 25.75], [2.011, 5.403, 25.789], [7.579, 3.655, 23.981], [8.881, 0.71, 17.102], [0.863, 0.148, 25.37], [10.078, 9.61, 17.7], [10.106, 3.647, 23.792], [2.012, 8.897, 25.789], [6.13, 8.782, 21.378], [4.813, 5.409, 25.731], [10.271, 0.115, 21.63], [3.444, 8.902, 24.254], [10.316, 3.682, 21.66], [1.502, 0.134, 17.68], [0.983, 8.969, 21.877], [4.814, 1.909, 25.732], [7.07, 10.369, 17.495], [10.105, 7.149, 23.793], [4.854, 7.154, 23.772], [6.238, 1.966, 22.058], [8.967, 1.895, 22.211], [8.696, 5.405, 24.277], [1.224, 0.129, 19.955], [8.696, 1.905, 24.277], [0.864, 7.15, 25.371], [7.581, 7.157, 23.981], [6.104, 0.157, 25.364], [4.813, 8.907, 25.728], [2.457, 8.947, 20.48], [0.865, 3.649, 25.371], [2.325, 0.149, 23.971], [4.853, 3.652, 23.776], [2.226, 5.549, 18.314], [8.978, 8.936, 22.089], [3.702, 5.366, 22.097], [6.106, 3.656, 25.364], [0.978, 5.365, 21.824], [1.312, 7.19, 20.209], [7.253, 5.407, 25.794], [3.696, 1.909, 22.078], [2.328, 3.652, 23.974], [10.068, 8.906, 25.748], [5.053, 7.118, 21.723], [3.874, 7.145, 20.087], [2.015, 1.899, 25.789], [8.972, 0.44, 20.011], [6.106, 7.157, 25.361], [6.149, 5.487, 21.346], [0.528, 4.866, 15.079], [2.403, 5.33, 20.379], [7.717, 1.936, 20.636], [3.756, 3.592, 20.106], [3.445, 1.902, 24.257], [7.256, 1.908, 25.799], [7.577, 0.159, 23.982], [5.111, 3.674, 21.611], [7.253, 8.908, 25.795], [3.444, 5.404, 24.257], [5.128, 0.157, 21.672], [2.325, 7.152, 23.97], [8.695, 8.908, 24.275], [3.713, 8.901, 22.133], [0.94, 1.877, 21.827], [2.465, 8.847, 18.323], [4.852, 0.155, 23.776], [10.073, 1.899, 25.745], [10.104, 0.146, 23.79], [10.249, 7.175, 21.674], [2.408, 1.897, 20.425], [1.683, 10.195, 15.777], [5.229, 7.684, 15.805], [3.583, 7.404, 14.086], [1.211, 3.624, 19.976], [5.124, 1.779, 18.308], [0.303, 7.386, 18.043], [0.154, 1.668, 17.41], [2.46, 9.112, 12.663], [6.656, 7.086, 18.241], [7.61, 9.026, 19.589], [2.78, 1.658, 18.25], [1.931, 5.785, 10.576], [0.754, 7.879, 11.199], [0.988, 6.974, 13.522], [9.202, 7.266, 19.919], [7.448, 6.567, 16.11], [6.314, 0.54, 19.978], [2.047, 6.945, 15.898], [5.782, 1.952, 15.961], [7.784, 5.312, 19.569], [3.768, 0.169, 20.196], [0.485, 3.899, 17.523], [0.117, 9.617, 14.347], [0.38, 2.193, 12.706], [9.363, 5.508, 17.704], [7.389, 8.336, 13.862], [4.022, 7.074, 17.706], [4.623, 9.606, 13.853], [0.957, 4.446, 12.58], [6.372, 10.072, 15.198]]}, "structure_after_r2SCAN": {"cell_angstrom": [10.5, 10.5, 31.0], "elements": "Si O O O O O Si O O O O O Si Si O Si O O O Si O O O Si O Si Si Si O O Si Si O Si Si Si O O O Si Si O Si O O Si O O O O O Si O Si O O O O Si O Si O Si O O O O O O O O O O O O O O O Hf Hf O O O O O Hf Hf Hf Hf O O O O O O O Hf O Hf Hf O Hf O Hf Hf O O O O O Hf O O O O O O Hf O O O Hf O O Hf Hf O Hf O O Hf O Hf Hf O Hf O O O O O O Hf Hf O O La O La La O O O La O O La O O La O O O La O La La O O O La O La La", "tags": "110111110011111110000100100001110110001000001000001010101010001011100111111222121221212111212211212222212221112112122112121111122212212211122211111111111111111111111111111111", "positions_angstrom": [[0.281, 1.153, 11.479], [3.47, 5.35, 12.882], [5.498, 1.942, 7.77], [5.568, 7.601, 11.885], [6.333, 4.601, 16.323], [3.709, 7.697, 9.975], [3.174, 6.183, 9.609], [10.002, 7.5, 15.45], [8.62, 5.064, 6.671], [3.021, 6.167, 7.977], [1.751, 0.96, 10.734], [7.286, 3.421, 14.109], [5.024, 8.407, 10.542], [6.891, 3.204, 15.718], [7.822, 4.427, 11.607], [6.799, 4.316, 12.853], [8.078, 7.089, 11.513], [2.45, 4.68, 5.768], [6.457, 4.384, 7.999], [3.416, 8.642, 6.232], [3.221, 0.674, 7.41], [8.236, 5.785, 9.244], [1.993, 8.897, 7.027], [6.089, 3.212, 6.948], [8.926, 5.628, 21.886], [8.752, 9.887, 7.293], [2.376, 6.126, 6.462], [6.188, 8.374, 7.782], [5.011, 3.895, 5.944], [4.059, 1.651, 9.878], [4.088, 4.525, 11.649], [3.062, 1.783, 11.124], [9.232, 0.253, 5.993], [8.549, 5.66, 10.812], [3.765, 10.093, 12.524], [0.744, 7.982, 7.554], [3.233, 3.182, 7.763], [9.786, 8.64, 7.465], [0.957, 7.763, 9.098], [7.53, 5.58, 7.786], [8.826, 3.444, 6.572], [0.48, 1.343, 7.61], [0.002, 1.269, 6.051], [3.533, 9.895, 5.201], [4.399, 5.208, 10.202], [3.462, 3.5, 6.164], [7.404, 2.807, 6.1], [4.726, 8.61, 7.165], [8.807, 0.345, 8.612], [3.287, 2.171, 5.257], [6.677, 5.868, 13.446], [3.953, 1.818, 8.312], [10.284, 10.186, 11.949], [2.821, 0.724, 5.804], [5.418, 3.784, 12.221], [9.991, 2.781, 5.644], [3.6, 1.198, 12.526], [9.069, 2.975, 8.114], [6.982, 7.315, 12.674], [6.768, 6.92, 7.364], [9.789, 1.638, 8.671], [0.836, 6.633, 6.624], [0.755, 6.572, 14.962], [7.237, 9.408, 7.118], [4.589, 9.83, 11.134], [10.017, 1.892, 10.238], [2.915, 3.372, 11.392], [3.229, 7.18, 5.55], [1.272, 0.677, 5.29], [10.077, 5.616, 11.207], [8.178, 2.75, 16.626], [6.151, 8.523, 9.401], [9.041, 3.61, 19.878], [6.308, 3.511, 19.656], [8.742, 0.283, 15.159], [9.999, 5.626, 25.591], [1.942, 5.631, 25.631], [7.51, 3.883, 23.823], [8.874, 0.826, 17.022], [0.794, 0.376, 25.211], [10.168, 9.761, 17.447], [10.036, 3.875, 23.634], [1.943, 9.125, 25.631], [6.054, 9.012, 21.249], [4.744, 5.637, 25.572], [10.212, 0.336, 21.456], [3.374, 9.13, 24.096], [10.263, 3.891, 21.508], [1.532, 0.341, 17.528], [0.925, 9.205, 21.739], [4.745, 2.137, 25.574], [7.107, 10.39, 17.371], [10.036, 7.377, 23.635], [4.785, 7.382, 23.614], [6.197, 2.185, 21.904], [8.898, 2.111, 22.038], [8.627, 5.633, 24.119], [1.18, 0.348, 19.817], [8.626, 2.133, 24.118], [0.794, 7.378, 25.213], [7.512, 7.385, 23.823], [6.035, 0.385, 25.206], [4.744, 9.135, 25.57], [2.403, 9.168, 20.336], [0.796, 3.877, 25.213], [2.256, 0.377, 23.813], [4.784, 3.88, 23.618], [2.1, 5.754, 18.194], [8.912, 9.17, 21.923], [3.63, 5.596, 21.951], [6.036, 3.884, 25.206], [0.915, 5.578, 21.685], [1.27, 7.413, 20.103], [7.184, 5.635, 25.635], [3.642, 2.14, 21.926], [2.258, 3.88, 23.816], [9.999, 9.134, 25.59], [4.98, 7.339, 21.58], [3.809, 7.347, 19.947], [1.946, 2.127, 25.63], [8.93, 0.653, 19.798], [6.036, 7.385, 25.203], [6.088, 5.708, 21.274], [0.569, 4.969, 15.096], [2.338, 5.55, 20.242], [7.669, 2.153, 20.453], [3.711, 3.816, 19.955], [3.376, 2.13, 24.099], [7.187, 2.136, 25.641], [7.508, 0.387, 23.824], [5.062, 3.897, 21.47], [7.184, 9.136, 25.636], [3.374, 5.632, 24.098], [5.079, 0.387, 21.515], [2.256, 7.38, 23.811], [8.626, 9.136, 24.117], [3.642, 9.116, 21.984], [0.883, 2.086, 21.693], [2.443, 9.05, 18.189], [4.783, 0.383, 23.617], [10.004, 2.127, 25.587], [10.034, 0.374, 23.632], [10.205, 7.409, 21.523], [2.353, 2.114, 20.29], [1.801, 10.514, 15.628], [5.23, 7.766, 15.704], [3.656, 7.406, 13.943], [1.164, 3.828, 19.865], [5.058, 2.082, 18.164], [0.286, 7.555, 17.902], [0.132, 1.816, 17.324], [2.455, 9.146, 12.619], [6.568, 7.226, 18.184], [7.529, 9.202, 19.472], [2.756, 1.892, 18.124], [1.996, 5.866, 10.633], [0.702, 7.912, 11.19], [1.063, 6.923, 13.401], [9.181, 7.506, 19.766], [7.433, 6.627, 16.045], [6.25, 0.778, 19.806], [2.095, 7.124, 15.768], [5.795, 1.998, 15.861], [7.735, 5.548, 19.522], [3.715, 0.388, 20.056], [0.301, 4.038, 17.455], [0.174, 9.787, 14.342], [0.434, 2.184, 12.694], [9.215, 5.722, 17.56], [7.422, 8.306, 13.832], [3.987, 7.23, 17.579], [4.648, 9.652, 13.775], [1.017, 4.462, 12.571], [6.402, 10.112, 15.112]]}, "run_times": ["melt and quench of 2 cells with the learned potential PET-MAD, 64 runs (174 atoms): 2,395 to 6,739 s each on 4 vCPUs (AMD EPYC, Intel Xeon).", "r²SCAN relaxation, 128 runs (174 atoms): 139 to 1,175 s each on 16 vCPUs (AMD EPYC, Intel Xeon).", "HSE06 single point, 4 runs (174 atoms): 492 to 1,382 s each on 16 vCPUs (AMD EPYC, Intel Xeon)."]}